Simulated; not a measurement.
{"formula": "BaSi2O5", "space_group": "C2/c", "property": "vacancy", "of": {"defect": "Si vacancy", "charge": 0}, "method": {"name": "r²SCAN supercell, relaxed in a fixed cell", "program": "dft", "known_error": "In 25 pure metals the vacancy's energy was 0.3 eV from the measured one on average and up to 1.1 eV off, and five vacancies other than O's in compounds with a gap were 0.2 to 1.1 eV too low; no alloy or metallic compound was checked, and of magnetic compounds only two oxides, whose O vacancies were 0.3 and 0.9 eV too high."}, "notes": ["Those differ slightly, which adds to the error of any difference between the runs, and can by itself fail a check.", "Only the neutral defect was calculated, though in a crystal with a gap a charged one may cost less.", "An element's sites are numbered in the order in which the structure lists them.", "The remaining notes are on the crystal's structure and ground state.", "The gap in r²SCAN is typically 20 to 30% too narrow, by our tests."], "values": {"formation_energy_with_its_atom_put_in_its_element_eV": null, "element_as": null, "change_of_net_moment_muB": null}, "structure": {"cell": {"a": 23.231, "b": 4.657, "c": 13.655, "beta": 97.53}, "sites": [["Ba", "4a", 0, 0, 0], ["Ba", "8f", 0.1638, 0.4523, 0.4362], ["Si", "8f", 0.0664, 0.1069, 0.7711], ["Si", "8f", 0.1022, 0.4116, 0.1504], ["Si", "8f", 0.237, 0.3758, 0.1795], ["O", "4e", 0, 0.77, 0.25], ["O", "8f", 0.0705, 0.4665, 0.5498], ["O", "8f", 0.0693, 0.1217, 0.1807], ["O", "8f", 0.0864, 0.0064, 0.3789], ["O", "8f", 0.1077, 0.3792, 0.7476], ["O", "8f", 0.1687, 0.322, 0.1355], ["O", "8f", 0.2297, 0.0072, 0.9061], ["O", "8f", 0.2369, 0.4354, 0.7806]], "relaxed_in": "r²SCAN", "starting_structure": "a measured one from the Crystallography Open Database"}, "ground_state": {"method": "r²SCAN", "program": "dft", "energy_above_hull_meV_per_atom": 0, "magnetic_order": "none"}, "notes_on_the_results": {"notes": ["Its energy isn't settled. Of the 61 atoms over 5.0 Å away, it moves 1 by more than the 0.5 Å that is allowed. The largest such move is O's 0.55 Å, so the supercell may be too small for it, or the crystal unstable. In a supercell of 96 atoms that repeats every 9.3 Å, the calculation gave 12.60 eV for the vacancy on Si3, against Si (space group Fd-3m). A lone vacancy's energy in this crystal may be very different, so nothing here counts as a value. A learned potential (PET-OMat) gave DFT its first guess. 18 further starting structures for DFT had a new bond or two between the vacancy's anions. Those gave no clearly lower form."]}, "run_times": {"this_property": ["The learned potential PET-OMat, relaxations of a supercell with a vacancy (95 atoms, 3 defect positions): 4.2 min on 16 vCPUs (Intel Xeon).", "r²SCAN relaxation in a fixed cell, 7 runs (4 k-points): from 1.9 min (95 atoms, 11 steps) to 10 min (95 atoms, 15 steps) on 4 vCPUs, summing to 30 min.", "r²SCAN relaxation in a fixed cell, 20 runs (95 atoms, 4 k-points): from 53 s (13 steps) to 2.5 min (32 steps) on 16 vCPUs (AMD EPYC), summing to 30 min.", "r²SCAN single point, 17 runs: from 23 s (48 atoms, 8 k-points) to 2.9 min (95 atoms, 4 k-points, spin-polarised) on 4 vCPUs, summing to 24 min.", "r²SCAN single point, 36 runs (95 atoms, 4 k-points, spin-polarised): 22 to 62 s each on 16 vCPUs (AMD EPYC), summing to 23 min.", "r²SCAN single point (95 atoms, 12 k-points): 4 s on one H100 GPU.", "r²SCAN single point, 2 runs (95 atoms, 4 k-points, spin-polarised): 86 s to 2.0 min each on 16 vCPUs (AMD EPYC).", "Together these used 20 vCPU-hours and 4 s of an H100.", "Its runs, timed or not, include those on the perfect crystal, but not any shared ones behind its element's energy."]}}